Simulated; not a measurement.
{"formula": "SrZrPt2", "space_group": "P4/mmm", "property": "plasma frequency and Fermi velocity", "method": {"name": "r²SCAN", "program": "The DFT code and BoltzTraP2 26.3.1", "known_error": "In our tests on 28 metals, its plasma frequencies missed the measured ones by 13% in the median and were mostly too high, most of all in the magnets Fe and FeSn, at 1.7 and 2.6 times the measured."}, "notes": ["BoltzTraP2 interpolated the bands from 228 irreducible k-points. The sums over the Fermi surface are at 300 K, without spin–orbit coupling. The plasma frequency is Drude's, unscreened. All electrons are taken to have one mean free path λ, which isn't calculated. Correlations that make electrons heavier are left out."], "values": {"plasma_frequency_eV": 4.55, "rms_fermi_velocity_1e5_m_per_s": 5.8, "resistivity_times_mean_free_path_1e-16_ohm_m2": 14.9, "lowest_plasma_frequency_eV": 3.62, "highest_plasma_frequency_eV": 4.95, "resistivity_times_mean_free_path_along_best_axis_1e-16_ohm_m2": 13.6, "resistivity_times_mean_free_path_along_worst_axis_1e-16_ohm_m2": 18.4}, "structure": {"cell": {"a": 3.422, "c": 7.439}, "sites": [["Sr", "1a", 0, 0, 0], ["Zr", "1b", 0, 0, 0.5], ["Pt", "2h", 0.5, 0.5, 0.3061]], "relaxed_in": "r²SCAN", "starting_structure": "a calculated one from the Alexandria database"}, "ground_state": {"method": "r²SCAN", "program": "dft", "energy_above_hull_meV_per_atom": 67, "magnetic_order": "none"}, "notes_on_the_results": {"notes": ["The plasma frequency is 4.95 eV in the ab plane and 3.62 along c, with a root mean square of 4.55. On their own k-mesh, these sums have 0.51 states per eV and atom at the Fermi level.", "The resistivity times λ is 13.6 × 10⁻¹⁶ Ω m² in the ab plane and 18.4 along c, with a harmonic mean of 14.9."]}, "run_times": {"this_property": ["r²SCAN single point with band energies, 3 runs (4 atoms, 486 k-points): from 15 s (bands at 92 k-points) to 41 s (bands at 320 k-points) on 4 vCPUs (Intel Xeon), summing to 77 s.", "BoltzTraP2, band interpolation and Boltzmann transport, 2 runs (4 atoms, 4 bands): 6 s (228 irreducible k-points) and 7 s (92 irreducible k-points) on 4 vCPUs (AMD EPYC).", "Together these used 6.0 vCPU-minutes."]}}